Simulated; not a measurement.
{"formula": "La2Ag3In4Ga", "space_group": "P-4m2", "property": "electric field gradients and quadrupole couplings", "method": {"name": "r²SCAN", "program": "dft", "known_error": "In our tests on 74 crystals, 83 quadrupole couplings of various elements lay typically 10% from the measured ones, and within 25% four times in five, though small ones can be far off."}, "notes": ["The gradients are for atoms at rest. Vzz is the tensor's principal value of largest size. A coupling is the size of eQVzz/h, for the isotope's tabulated quadrupole moment Q (Stone, IAEA, INDC(NDS)-0833, 2021). A site's number counts its element's sites in the structure's order.", "Spin–orbit coupling is left out, which can move the gradients at and beside In. In our tests it moved some heavy elements' by next to nothing, and Bi's in Bi₂Se₃ by over half."], "caution": "Some of these results are doubtful; see the notes after them.", "values": {"sites": {"La": {"Vzz_1e21_V_per_m2": 5.77, "asymmetry": 0.73, "isotope": "139La", "quadrupole_coupling_size_MHz": 28.7, "highest_NQR_line_MHz": 5.81}, "Ag1": {"Vzz_1e21_V_per_m2": -5.64, "asymmetry": 0.0}, "Ag2": {"Vzz_1e21_V_per_m2": 0.4, "asymmetry": 0.49}, "In1": {"Vzz_1e21_V_per_m2": -9.1, "asymmetry": 0.0, "isotope": "115In", "quadrupole_coupling_size_MHz": 170, "highest_NQR_line_MHz": 28.3}, "In2": {"Vzz_1e21_V_per_m2": -7.48, "asymmetry": 0.0, "isotope": "115In", "quadrupole_coupling_size_MHz": 140, "highest_NQR_line_MHz": 23.3}, "In3": {"Vzz_1e21_V_per_m2": -2.67, "asymmetry": 0.93, "isotope": "115In", "quadrupole_coupling_size_MHz": 49.9, "highest_NQR_line_MHz": 7.7}, "Ga": {"Vzz_1e21_V_per_m2": -4.44, "asymmetry": 0.0, "Vzz_axis": "along c", "isotope": "69Ga", "quadrupole_coupling_size_MHz": 18.3, "highest_NQR_line_MHz": 9.17}}}, "structure": {"cell": {"a": 4.587, "c": 11.536}, "sites": [["La", "2g", 0, 0.5, 0.2423], ["Ag", "1a", 0, 0, 0], ["Ag", "2g", 0, 0.5, 0.6378], ["In", "1c", 0.5, 0.5, 0.5], ["In", "1d", 0, 0, 0.5], ["In", "2g", 0, 0.5, 0.8678], ["Ga", "1b", 0.5, 0.5, 0]], "relaxed_in": "r²SCAN", "starting_structure": "a calculated one from the Alexandria database"}, "ground_state": {"method": "r²SCAN", "program": "dft", "energy_above_hull_meV_per_atom": 27, "magnetic_order": "none"}, "notes_on_the_results": {"notes": ["By Löwdin's projections, Ga's p orbital along the axis of Vzz holds 0.81 electrons, and the two across it 0.75 each on average. These counts move charge from anions to cations, so they compare only between sites with like neighbours, and to about 0.03 electron. In our tests an imbalance of under 0.2 electron followed the gradient poorly.", "At La, Ag1, Ag2, In1, In2 and In3, a coarser mesh of k-points may change the gradient by up to a quarter, or by 0.04 × 10²¹ V/m² where it is small.", "Where the asymmetry is near 1, Vzz's sign and axis say little."]}, "run_times": {"this_property": ["r²SCAN single point with electric field gradients, 2 runs (10 atoms): 22 s (768 k-points) and 30 s (1,620 k-points) on 16 vCPUs (AMD EPYC).", "r²SCAN single point (10 atoms, 384 k-points): 67 s on 4 vCPUs (Intel Xeon).", "Together these used 18 vCPU-minutes."]}}